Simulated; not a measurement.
{"formula": "Hf3Cu4Si4", "space_group": "Immm", "property": "relaxed structure and formation energy", "method": {"name": "r²SCAN", "program": "dft", "known_error": "On alloys and other crystals with few anions or none in our tests, it missed measured formation enthalpies by 0.05 eV per atom and volumes by 1.5% on average. Its competing phases and elements may have used any of our builds. Put on one zero, their energies agreed within 0.13 meV per atom in nine of ten, but about one magnetic run in fifty ended in another state."}, "notes": ["A learned potential took the relaxation's first steps, and DFT finished it. No distortion of lower symmetry was looked for, except any that an order of spins or orbitals brings, so the crystal may be unstable against one.", "The values with spin–orbit coupling rest on a further run, with no atom moved. All the others leave it out.", "The hull is built from a list of measured and predicted phases of these elements, in the same method. Most of those were relaxed by a learned potential and then loosely by DFT, which in a few left the potential's cell as it was.", "In our tests the cohesive energies of 22 transition metals missed by 0.4 eV per atom on average, and a compound carries its elements' errors in proportion.", "The states at the Fermi level are averaged over about 0.1 eV.", "A label such as Hf1 counts that element's sites, in the structure's order.", "A crystal with this formula and space group has been made, but this one began from another, predicted structure, and needn't have the same arrangement of atoms.", "The formation energy is relative to hcp Hf, fcc Cu and diamond Si."], "values": {"formation_energy_eV_per_atom": -0.524, "energy_above_hull_meV_per_atom": 14, "cohesive_energy_eV_per_atom": 5.37, "band_gap_eV": 0.0, "states_at_fermi_level_per_eV_per_atom": 0.26, "unenhanced_sommerfeld_coefficient_mJ_per_K2_per_mol_of_atoms": 0.62, "density_g_per_cm3": 9.19, "volume_Å3_per_atom": 14.82, "magnetic_order": "none", "formation_energy_with_spin_orbit_eV_per_atom": -0.522, "band_gap_with_spin_orbit_eV": 0.0, "states_at_fermi_level_with_spin_orbit_per_eV_per_atom": 0.27, "dimensions_of_bonding": 3, "is_polar": false, "nearest_neighbours_Å": {"Cu–Si": 2.2, "Hf–Si": 2.84}, "neighbours": {"Hf1": "8 Si at 2.88 Å, 4 Cu at 2.88 Å and 2 Hf at 3.64 Å", "Hf2": "6 Si (4 at 2.84 and 2 at 2.89 Å), 8 Cu (4 at 2.88, 2 at 3.04 and 2 at 3.16 Å) and 2 Hf at 3.64 Å", "Cu1": "4 Si (2 at 2.34 and 2 at 2.36 Å), 4 Cu at 2.64 Å and 4 Hf (2 at 3.04 and 2 at 3.16 Å) [distorted cuboctahedron]", "Cu2": "3 Si (2 at 2.20 and 1 at 2.21 Å) and 6 Hf at 2.88 Å", "Si1": "2 Cu at 2.20 Å, 1 Si at 2.30 Å and 6 Hf (4 at 2.88 and 2 at 2.89 Å)", "Si2": "5 Cu (1 at 2.21, 2 at 2.34 and 2 at 2.36 Å) and 4 Hf at 2.84 Å"}, "lowest_mixture_of_other_formulas": [{"formula": "HfCuSi", "space_group": "Pnma", "share_of_atoms": 0.545, "formation_energy_eV_per_atom": -0.64, "structure_is_from": "the Materials Project"}, {"formula": "Hf3Cu4Si6", "space_group": "I4/mmm", "share_of_atoms": 0.295, "formation_energy_eV_per_atom": -0.461, "structure_is_by_analogy": true}, {"formula": "HfCu4Si2", "space_group": "P4_2/mnm", "share_of_atoms": 0.159, "formation_energy_eV_per_atom": -0.333, "structure_is_from": "Alexandria"}], "energy_above_that_mixture_meV_per_atom": 14}, "structure": {"cell": {"a": 3.641, "b": 3.814, "c": 23.478}, "sites": [["Hf", "2a", 0, 0, 0], ["Hf", "4j", 0.5, 0, 0.3554], ["Cu", "4i", 0, 0, 0.2518], ["Cu", "4j", 0.5, 0, 0.0952], ["Si", "4i", 0, 0, 0.4511], ["Si", "4j", 0.5, 0, 0.1892]], "relaxed_in": "r²SCAN", "before_relaxation": {"source": "a calculated one from the Alexandria database", "space_group": "Immm", "cell": {"a": 3.649, "b": 3.848, "c": 23.685}, "sites": [["Hf", "2a", 0, 0, 0], ["Hf", "4j", 0.5, 0, 0.3554], ["Cu", "4i", 0, 0, 0.2522], ["Cu", "4j", 0.5, 0, 0.0949], ["Si", "4i", 0, 0, 0.4513], ["Si", "4j", 0.5, 0, 0.1888]]}}, "notes_on_the_results": {"notes": ["Another structure of this formula, one from the Materials Project in space group Immm too but with its atoms arranged differently, lies 11 meV per atom below the crystal. That structure has a formation energy of −0.536 eV per atom and 14.5 Å³ per atom, and is listed with 11 atoms in its primitive cell. On its own mesh of k-points, that structure's gap is zero in r²SCAN.", "No lower state came from starting with parallel spins."]}, "run_times": {"relaxation_and_ground_state": ["The learned potential PET-MAD, first guess at the structure, which DFT may not use (11 atoms): 14 s on 4 vCPUs (AMD EPYC).", "r²SCAN single point, 4 runs (11 atoms): from 10 s (80 k-points, spin-polarised) to 17 s (200 k-points, spin-polarised, light settings) on 4 vCPUs (AMD EPYC), summing to 54 s.", "r²SCAN single point (11 atoms, 675 k-points): 11 s on 16 vCPUs (AMD EPYC).", "r²SCAN relaxation, 2 runs (11 atoms): 13 s (240 k-points, 5 steps) and 16 s (675 k-points, 3 steps) on 16 vCPUs (AMD EPYC).", "r²SCAN single point with band energies (11 atoms, 288 k-points, bands at 270 k-points): 18 s on 16 vCPUs (AMD EPYC).", "r²SCAN single point with density of states (11 atoms, 144 k-points, 1,152-point k-mesh for the density of states): 8 s on 16 vCPUs (AMD EPYC).", "r²SCAN+SOC single point with density of states (11 atoms, 144 k-points, 1,152-point k-mesh for the density of states): 45 s on 16 vCPUs (AMD EPYC).", "Together these used 34 vCPU-minutes."]}}